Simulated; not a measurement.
{"formula": "K3AlBi2", "space_group": "Ibam", "property": "spin–orbit splittings at the band edges", "method": {"name": "r²SCAN with spin–orbit coupling", "program": "dft", "known_error": "In our tests on 11 semiconductors with no atom heavier than tellurium, r²SCAN's split-off energies were typically 5% under the measured ones (in Carrier and Wei, arXiv:cond-mat/0403409), while its gaps are usually too narrow, and its spin splittings have had only one test against measurement (Sakano et al., arXiv:1205.3005)."}, "notes": ["The bands, and so the gap, were made self-consistent with spin–orbit coupling, with no atom moved.", "The crystal has an inversion, which with time reversal keeps every level twofold, so no band's spins are split.", "The remaining notes are on the crystal's structure and ground state.", "The ground state's two gaps alone don't show whether spin–orbit coupling has inverted the bands.", "Without spin–orbit coupling, the gap in r²SCAN+rVV10 of a compound of Pb, Bi or Po can be far wider than the real one, as it is in PbTe and Bi₂Te₃.", "With spin–orbit coupling a gap in r²SCAN+rVV10 is usually too narrow, unless the bands are inverted, so it needn't be nearer the real one than the gap without."], "caution": "Some of these results are doubtful; see the notes after them.", "structure": {"cell": {"a": 8.586, "b": 15.012, "c": 7.276}, "sites": [["K", "4a", 0, 0, 0.25], ["K", "8j", 0.1935, 0.3246, 0], ["Al", "4b", 0.5, 0, 0.25], ["Bi", "8j", 0.1892, 0.5954, 0]], "relaxed_in": "r²SCAN+rVV10", "starting_structure": "a calculated one, made by putting other elements into a structure from the Materials Project or the Crystallography Open Database and relaxing it with the learned potential PET-OMat"}, "values": {"r²SCAN_gap_without_the_coupling_eV": 0.69, "r²SCAN_gap_with_the_coupling_eV": 0.39, "valence_top_at": "Γ", "conduction_bottom_at": "Γ", "valence_spin_splitting_meV": 0, "valence_spin_splitting_coefficient_α_eV_Å": 0, "conduction_spin_splitting_meV": 0, "conduction_spin_splitting_coefficient_α_eV_Å": 0}, "ground_state": {"method": "r²SCAN+rVV10", "program": "dft", "energy_above_hull_meV_per_atom": 0, "magnetic_order": "none"}, "notes_on_the_results": {"notes": ["In so narrow a gap the coupling may have inverted the bands, which this calculation doesn't check.", "Without the coupling, neither edge is a threefold level that lies clear of the other bands, so no split-off energy is given."]}, "run_times": {"this_property": ["r²SCAN single point, 2 runs (12 atoms): 10 s (24 k-points) and 18 s (75 k-points) on 4 vCPUs (Intel Xeon).", "r²SCAN single point with band energies (12 atoms, 48 k-points, bands at 66 k-points): 9 s on 16 vCPUs (AMD EPYC).", "r²SCAN single point with band energies (12 atoms, 48 k-points, bands at 14 k-points): 20 s on 4 vCPUs (Intel Xeon).", "r²SCAN+SOC single point with band energies (12 atoms, 32 k-points, with a search for the band edges over many further k-points): 25 s on 16 vCPUs (Intel Xeon).", "Together these used 12 vCPU-minutes."]}}